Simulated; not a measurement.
{"formula": "CaAg2Te2", "space_group": "P-3m1", "property": "band gap under pressure", "method": {"name": "r²SCAN+rVV10, from cells of slightly less and more volume with the shape and atoms relaxed, at 0 K", "program": "dft", "known_error": "In our tests of r²SCAN on nine mostly stiff crystals without moments, the gap's dE/d ln V was on average 1.0 eV from the measured one and its dE/dP 7 meV per GPa, though a soft crystal's error per GPa can be many times that."}, "notes": ["The slopes leave out spin–orbit coupling, which can change them.", "The remaining notes are on the crystal's structure and ground state.", "r²SCAN+rVV10 puts Cu's and Ag's filled d levels too high, so such a compound's gap is typically 0.6 to 1.1 eV too narrow, and can close.", "With spin–orbit coupling a gap in r²SCAN+rVV10 is usually too narrow, so it needn't be nearer the real one than the gap without."], "values": {"gap_slope_with_pressure_meV_per_GPa": 38.7, "gap_slope_with_log_volume_eV": -1.92, "least_direct_gap_slope_with_log_volume_eV": -1.92, "hydrostatic_bulk_modulus_GPa": 49.5}, "structure": {"cell": {"a": 4.551, "c": 7.538}, "sites": [["Ag", "2d", "1/3", "2/3", 0.392], ["Ca", "1a", 0, 0, 0], ["Te", "2d", "1/3", "2/3", 0.7676]], "relaxed_in": "r²SCAN+rVV10", "starting_structure": "a calculated one from the Alexandria database"}, "ground_state": {"method": "r²SCAN+rVV10", "program": "dft", "energy_above_hull_meV_per_atom": 23, "band_gap_eV": 1.46, "band_gap_with_spin_orbit_eV": 1.23, "magnetic_order": "none"}, "notes_on_the_results": {"notes": ["With 2% less and more volume (steps of 0.02 in ln V), and the shape and atoms relaxed, the pressure changes by +1.04 and −0.94 GPa, which is a bulk modulus of 49.5 GPa. Each 1% of volume changes a by 0.33% and c by 0.34%.", "The r²SCAN+rVV10 gap changes by +38 meV when squeezed and by −39 meV when stretched, so dE/d ln V is −1.92 eV and dE/dP is 38.7 meV per GPa.", "The gap stays direct, so the least direct gap has nearly the same slope."]}, "run_times": {"this_property": ["r²SCAN+rVV10 relaxation in a fixed cell, 5 runs (5 atoms, 320 k-points): from 13 s (1 step) to 24 s (4 steps) on 4 vCPUs (AMD EPYC), summing to 95 s.", "r²SCAN+rVV10 single point with band energies, 3 runs (5 atoms, 75 k-points, bands at 46 k-points): 6 to 7 s each on 4 vCPUs (AMD EPYC), summing to 20 s.", "Together these used 7.7 vCPU-minutes."]}}